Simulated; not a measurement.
{"formula": "Sr3Y2Ge3O12", "space_group": "Ia-3d", "property": "electric field gradients and quadrupole couplings", "method": {"name": "r²SCAN", "program": "dft", "known_error": "In our tests on 74 crystals, 83 quadrupole couplings of various elements lay typically 10% from the measured ones, and within 25% four times in five, though small ones can be far off."}, "notes": ["The gradients are for atoms at rest. Vzz is the tensor's principal value of largest size. A coupling is the size of eQVzz/h, for the isotope's tabulated quadrupole moment Q (Stone, IAEA, INDC(NDS)-0833, 2021).", "The remaining notes are on the crystal's structure and ground state.", "The gap in r²SCAN is typically 20 to 30% too narrow, by our tests."], "structure": {"cell": {"a": 13.113}, "sites": [["Sr", "24c", 0.125, 0, 0.25], ["Y", "16a", 0, 0, 0], ["Ge", "24d", 0.375, 0, 0.25], ["O", "96h", 0.0395, 0.0518, 0.659]], "relaxed_in": "r²SCAN", "starting_structure": "a calculated one from the Materials Project"}, "values": {"sites": {"Sr": {"Vzz_1e21_V_per_m2": -7.71, "asymmetry": 0.57, "isotope": "87Sr", "quadrupole_coupling_size_MHz": 56.9, "highest_NQR_line_MHz": 9.22}, "Y": {"Vzz_1e21_V_per_m2": 5.21, "asymmetry": 0.0}, "Ge": {"Vzz_1e21_V_per_m2": -4.16, "asymmetry": 0.0, "isotope": "73Ge", "quadrupole_coupling_size_MHz": 19.7, "highest_NQR_line_MHz": 3.28}, "O": {"Vzz_1e21_V_per_m2": 9.61, "asymmetry": 0.12, "Vzz_axis": "towards a neighbouring Ge", "isotope": "17O", "quadrupole_coupling_size_MHz": 5.95, "highest_NQR_line_MHz": 1.78}}}, "ground_state": {"method": "r²SCAN", "program": "dft", "energy_above_hull_meV_per_atom": 0, "magnetic_order": "none"}, "notes_on_the_results": {"notes": ["Among the atoms of O, Vzz lies along 24 different directions.", "By Löwdin's projections, O's p orbital along the axis of Vzz holds 1.53 electrons, and the two across it 1.76 each on average. These counts move charge from anions to cations, so they compare only between sites with like neighbours, and to about 0.03 electron. In our tests such counts followed large changes of a gradient, but not always those of about 10%."]}, "run_times": {"this_property": ["r²SCAN single point with electric field gradients (80 atoms, 32 k-points): 23 s on 16 vCPUs (AMD EPYC).", "r²SCAN single point (80 atoms, 32 k-points): 55 s on 16 vCPUs (AMD EPYC).", "Together these used 21 vCPU-minutes."]}}